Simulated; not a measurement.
{"material": "amorphous Ge₀.₉Si₀.₁O₂ on 4H-SiC", "family": "amorphous insulators on GaN and silicon carbide", "design": {"channel": "4H-SiC", "host": "Ge", "guest": "Si", "share": 0.1, "nitrogen": 0}, "what": "one periodic stack of amorphous Ge₀.₉Si₀.₁O₂ and 4H-SiC(0001), with two interfaces", "formula": "C120Ge32H24O84Si124", "method": "Quenched from the melt with the learned potential PET-MAD, and partly relaxed in r²SCAN with the channel's inner planes held. The barriers use this stack's line-up, HSE06 edges for the channel, and dielectric-dependent PBE0 edges for the vibrating glass. The channel is two mirrored halves, whose backs are capped with hydrogen and face each other across a gap.", "check_against_measurements": {"summary": "Barriers for holes were compared with 18 photoemission values from three groups, mostly of simple oxides on GaN. A change of insulator within one group's values was 0.63 eV off, against 1.03 eV for predicting no change, but among the metal oxides alone it was hardly better than predicting no change. Barriers for electrons failed the same check (1.6 eV off, no better than no change), and oxynitrides, the interface's own dipole and the other properties are unchecked.", "properties": {"barrier for holes": {"bar": "missed, with an error in a change of 0.63 eV, where 0.5 was allowed and predicting no change gives 1.03", "least_change_taken_as_resolved": "0.65 eV"}}, "failed": {"barrier for electrons": "an error in a change of 1.63 eV, against a bar of 0.50 and 1.60 for predicting no change"}}, "known_limit": "Against 12 measured cases on GaN and SiC, ten of this method's conduction edges were within about 0.8 eV, as often high as low. MgO's was about 3 eV too low, and that of an oxide of Al and Ti 1.5 eV too high. So a change in the barrier for electrons between insulators was no better than predicting none.", "caveats": ["By our own rule, a cell is partly crystallised if its cations' strongest Bragg peak is over half a perfect crystal's. Glassy ones have 0.15 to 0.4 of it, and some lie between.", "The hybrid's gaps of these glasses can miss those of real films by about 2 eV either way. Silica's is 9.9 eV against a measured 8.9 (Afanas'ev and Stesmans, 2000), and MgO's barriers on GaN are 2.3 eV for holes and 0.1 for electrons, against a measured 1.2 and 2.8 (Supardan and colleagues, 2019)."], "quench_ps": 14.4, "partly_crystallised": false, "strongest_bragg_peak_of_the_cations": 0.332, "barriers_ev": {"electrons": -0.175, "holes": 4.301}, "r2scan_gap_at_one_k_point_ev": 1.435, "largest_force_left_ev_angstrom": 0.149, "structure_from_learned_potential": {"lattice_angstrom": [[9.228, 5.328, 0.0], [-9.228, 5.328, 0.0], [0.0, 0.0, 46.631]], "sites_fractional": [["Si", 0.9976, 0.506, 0.5889], ["Si", 0.1626, 0.8352, 0.5857], ["Si", 0.9988, 0.0062, 0.5896], ["Si", 0.1614, 0.3297, 0.5892], ["Si", 0.3288, 0.6692, 0.588], ["Si", 0.3319, 0.1682, 0.587], ["Si", 0.4933, 0.4969, 0.5887], ["Si", 0.6596, 0.8302, 0.5885], ["Si", 0.4957, 0.0001, 0.5874], ["Si", 0.664, 0.3345, 0.5875], ["Si", 0.8299, 0.6667, 0.5872], ["Si", 0.8242, 0.1633, 0.5884], ["C", 0.1634, 0.6677, 0.5735], ["C", 0.3309, 0.0013, 0.5735], ["C", 0.1644, 0.167, 0.5739], ["C", 0.3283, 0.5005, 0.5755], ["C", 0.4966, 0.8337, 0.574], ["C", 0.4981, 0.3349, 0.5739], ["C", 0.6613, 0.6644, 0.575], ["C", 0.8289, 0.9984, 0.5752], ["C", 0.6613, 0.1664, 0.5741], ["C", 0.8312, 0.5008, 0.5739], ["C", 0.9961, 0.8369, 0.5747], ["C", 0.9949, 0.3342, 0.5763], ["Si", 0.166, 0.6663, 0.5336], ["Si", 0.3331, 0.0004, 0.5334], ["Si", 0.166, 0.1665, 0.5339], ["Si", 0.3323, 0.5, 0.5345], ["Si", 0.4995, 0.8334, 0.5338], ["Si", 0.4998, 0.3339, 0.5337], ["Si", 0.6654, 0.666, 0.5342], ["Si", 0.8327, 0.9996, 0.5344], ["Si", 0.6656, 0.1664, 0.5338], ["Si", 0.8332, 0.5, 0.5338], ["Si", 0.9993, 0.8345, 0.534], ["Si", 0.9992, 0.3336, 0.5347], ["C", 0.1667, 0.5, 0.5203], ["C", 0.3333, 0.8333, 0.5203], ["C", 0.1667, 1.0, 0.5203], ["C", 0.3333, 0.3333, 0.5203], ["C", 0.5, 0.6667, 0.5203], ["C", 0.5, 0.1667, 0.5203], ["C", 0.6667, 0.5, 0.5203], ["C", 0.8333, 0.8333, 0.5203], ["C", 0.6667, 1.0, 0.5203], ["C", 0.8333, 0.3333, 0.5203], ["C", 0.0, 0.6667, 0.5203], ["C", 0.0, 0.1667, 0.5203], ["Si", 0.1667, 0.5, 0.4797], ["Si", 0.3333, 0.8333, 0.4797], ["Si", 0.1667, 1.0, 0.4797], ["Si", 0.3333, 0.3333, 0.4797], ["Si", 0.5, 0.6667, 0.4797], ["Si", 0.5, 0.1667, 0.4797], ["Si", 0.6667, 0.5, 0.4797], ["Si", 0.8333, 0.8333, 0.4797], ["Si", 0.6667, 1.0, 0.4797], ["Si", 0.8333, 0.3333, 0.4797], ["Si", 0.0, 0.6667, 0.4797], ["Si", 0.0, 0.1667, 0.4797], ["C", 0.1667, 0.6667, 0.4662], ["C", 0.3333, 0.0, 0.4662], ["C", 0.1667, 0.1667, 0.4662], ["C", 0.3333, 0.5, 0.4662], ["C", 0.5, 0.8333, 0.4662], ["C", 0.5, 0.3333, 0.4662], ["C", 0.6667, 0.6667, 0.4662], ["C", 0.8333, 0.0, 0.4662], ["C", 0.6667, 0.1667, 0.4662], ["C", 0.8333, 0.5, 0.4662], ["C", 0.0, 0.8333, 0.4662], ["C", 0.0, 0.3333, 0.4662], ["Si", 0.1667, 0.6667, 0.4257], ["Si", 0.3333, 0.0, 0.4257], ["Si", 0.1667, 0.1667, 0.4257], ["Si", 0.3333, 0.5, 0.4257], ["Si", 0.5, 0.8333, 0.4257], ["Si", 0.5, 0.3333, 0.4257], ["Si", 0.6667, 0.6667, 0.4257], ["Si", 0.8333, 0.0, 0.4257], ["Si", 0.6667, 0.1667, 0.4257], ["Si", 0.8333, 0.5, 0.4257], ["Si", 0.0, 0.8333, 0.4257], ["Si", 0.0, 0.3333, 0.4257], ["C", 1.0, 0.5, 0.4123], ["C", 0.1667, 0.8333, 0.4123], ["C", 0.0, 0.0, 0.4123], ["C", 0.1667, 0.3333, 0.4123], ["C", 0.3333, 0.6667, 0.4123], ["C", 0.3333, 0.1667, 0.4123], ["C", 0.5, 0.5, 0.4123], ["C", 0.6667, 0.8333, 0.4123], ["C", 0.5, 1.0, 0.4123], ["C", 0.6667, 0.3333, 0.4123], ["C", 0.8333, 0.6667, 0.4123], ["C", 0.8333, 0.1667, 0.4123], ["Si", 1.0, 0.5, 0.3717], ["Si", 0.1667, 0.8333, 0.3717], ["Si", 0.0, 0.0, 0.3717], ["Si", 0.1667, 0.3333, 0.3717], ["Si", 0.3333, 0.6667, 0.3717], ["Si", 0.3333, 0.1667, 0.3717], ["Si", 0.5, 0.5, 0.3717], ["Si", 0.6667, 0.8333, 0.3717], ["Si", 0.5, 1.0, 0.3717], ["Si", 0.6667, 0.3333, 0.3717], ["Si", 0.8333, 0.6667, 0.3717], ["Si", 0.8333, 0.1667, 0.3717], ["C", 0.1667, 0.6667, 0.3582], ["C", 0.3333, 0.0, 0.3582], ["C", 0.1667, 0.1667, 0.3582], ["C", 0.3333, 0.5, 0.3582], ["C", 0.5, 0.8333, 0.3582], ["C", 0.5, 0.3333, 0.3582], ["C", 0.6667, 0.6667, 0.3582], ["C", 0.8333, 0.0, 0.3582], ["C", 0.6667, 0.1667, 0.3582], ["C", 0.8333, 0.5, 0.3582], ["C", 0.0, 0.8333, 0.3582], ["C", 0.0, 0.3333, 0.3582], ["H", 0.1667, 0.6667, 0.3352], ["H", 0.3333, 0.0, 0.3352], ["H", 0.1667, 0.1667, 0.3352], ["H", 0.3333, 0.5, 0.3352], ["H", 0.5, 0.8333, 0.3352], ["H", 0.5, 0.3333, 0.3352], ["H", 0.6667, 0.6667, 0.3352], ["H", 0.8333, 0.0, 0.3352], ["H", 0.6667, 0.1667, 0.3352], ["H", 0.8333, 0.5, 0.3352], ["H", 0.0, 0.8333, 0.3352], ["H", 0.0, 0.3333, 0.3352], ["Si", 0.0031, 0.5072, 0.0], ["Si", 0.17, 0.8397, 0.0004], ["Si", 0.9995, 0.0044, 0.9995], ["Si", 0.1749, 0.3456, 0.9973], ["Si", 0.337, 0.6709, 0.0017], ["Si", 0.3359, 0.1694, 0.0008], ["Si", 0.5047, 0.4941, 0.9986], ["Si", 0.6644, 0.8357, 0.0013], ["Si", 0.5003, 0.0017, 0.0025], ["Si", 0.6662, 0.3292, 0.0013], ["Si", 0.8328, 0.6748, 0.9981], ["Si", 0.8315, 0.1697, 0.9995], ["C", 0.1688, 0.6715, 0.0139], ["C", 0.3336, 0.0033, 0.0148], ["C", 0.1679, 0.1727, 0.0114], ["C", 0.34, 0.5029, 0.013], ["C", 0.5009, 0.836, 0.0149], ["C", 0.5021, 0.3321, 0.0144], ["C", 0.6655, 0.6667, 0.0129], ["C", 0.8337, 0.0037, 0.0136], ["C", 0.6683, 0.1674, 0.015], ["C", 0.8324, 0.5042, 0.0118], ["C", 0.0007, 0.8369, 0.0128], ["C", 0.0032, 0.3376, 0.0118], ["Si", 0.1668, 0.6675, 0.0541], ["Si", 0.3331, 0.0006, 0.0546], ["Si", 0.1665, 0.168, 0.0532], ["Si", 0.3346, 0.5, 0.0536], ["Si", 0.5003, 0.8336, 0.0547], ["Si", 0.5003, 0.3332, 0.0544], ["Si", 0.6662, 0.6661, 0.0536], ["Si", 0.8336, 0.0009, 0.0539], ["Si", 0.6672, 0.1668, 0.0547], ["Si", 0.8331, 0.5013, 0.0534], ["Si", 0.9997, 0.8337, 0.0536], ["Si", 0.001, 0.334, 0.0532], ["C", 0.1667, 0.5, 0.0674], ["C", 0.3333, 0.8333, 0.0674], ["C", 0.1667, 1.0, 0.0674], ["C", 0.3333, 0.3333, 0.0674], ["C", 0.5, 0.6667, 0.0674], ["C", 0.5, 0.1667, 0.0674], ["C", 0.6667, 0.5, 0.0674], ["C", 0.8333, 0.8333, 0.0674], ["C", 0.6667, 1.0, 0.0674], ["C", 0.8333, 0.3333, 0.0674], ["C", 0.0, 0.6667, 0.0674], ["C", 0.0, 0.1667, 0.0674], ["Si", 0.1667, 0.5, 0.108], ["Si", 0.3333, 0.8333, 0.108], ["Si", 0.1667, 1.0, 0.108], ["Si", 0.3333, 0.3333, 0.108], ["Si", 0.5, 0.6667, 0.108], ["Si", 0.5, 0.1667, 0.108], ["Si", 0.6667, 0.5, 0.108], ["Si", 0.8333, 0.8333, 0.108], ["Si", 0.6667, 1.0, 0.108], ["Si", 0.8333, 0.3333, 0.108], ["Si", 0.0, 0.6667, 0.108], ["Si", 0.0, 0.1667, 0.108], ["C", 0.1667, 0.6667, 0.1215], ["C", 0.3333, 0.0, 0.1215], ["C", 0.1667, 0.1667, 0.1215], ["C", 0.3333, 0.5, 0.1215], ["C", 0.5, 0.8333, 0.1215], ["C", 0.5, 0.3333, 0.1215], ["C", 0.6667, 0.6667, 0.1215], ["C", 0.8333, 0.0, 0.1215], ["C", 0.6667, 0.1667, 0.1215], ["C", 0.8333, 0.5, 0.1215], ["C", 0.0, 0.8333, 0.1215], ["C", 0.0, 0.3333, 0.1215], ["Si", 0.1667, 0.6667, 0.162], ["Si", 0.3333, 0.0, 0.162], ["Si", 0.1667, 0.1667, 0.162], ["Si", 0.3333, 0.5, 0.162], ["Si", 0.5, 0.8333, 0.162], ["Si", 0.5, 0.3333, 0.162], ["Si", 0.6667, 0.6667, 0.162], ["Si", 0.8333, 0.0, 0.162], ["Si", 0.6667, 0.1667, 0.162], ["Si", 0.8333, 0.5, 0.162], ["Si", 0.0, 0.8333, 0.162], ["Si", 0.0, 0.3333, 0.162], ["C", 1.0, 0.5, 0.1754], ["C", 0.1667, 0.8333, 0.1754], ["C", 0.0, 0.0, 0.1754], ["C", 0.1667, 0.3333, 0.1754], ["C", 0.3333, 0.6667, 0.1754], ["C", 0.3333, 0.1667, 0.1754], ["C", 0.5, 0.5, 0.1754], ["C", 0.6667, 0.8333, 0.1754], ["C", 0.5, 1.0, 0.1754], ["C", 0.6667, 0.3333, 0.1754], ["C", 0.8333, 0.6667, 0.1754], ["C", 0.8333, 0.1667, 0.1754], ["Si", 1.0, 0.5, 0.216], ["Si", 0.1667, 0.8333, 0.216], ["Si", 0.0, 0.0, 0.216], ["Si", 0.1667, 0.3333, 0.216], ["Si", 0.3333, 0.6667, 0.216], ["Si", 0.3333, 0.1667, 0.216], ["Si", 0.5, 0.5, 0.216], ["Si", 0.6667, 0.8333, 0.216], ["Si", 0.5, 1.0, 0.216], ["Si", 0.6667, 0.3333, 0.216], ["Si", 0.8333, 0.6667, 0.216], ["Si", 0.8333, 0.1667, 0.216], ["C", 0.1667, 0.6667, 0.2295], ["C", 0.3333, 0.0, 0.2295], ["C", 0.1667, 0.1667, 0.2295], ["C", 0.3333, 0.5, 0.2295], ["C", 0.5, 0.8333, 0.2295], ["C", 0.5, 0.3333, 0.2295], ["C", 0.6667, 0.6667, 0.2295], ["C", 0.8333, 0.0, 0.2295], ["C", 0.6667, 0.1667, 0.2295], ["C", 0.8333, 0.5, 0.2295], ["C", 0.0, 0.8333, 0.2295], ["C", 0.0, 0.3333, 0.2295], ["H", 0.1667, 0.6667, 0.2525], ["H", 0.3333, 0.0, 0.2525], ["H", 0.1667, 0.1667, 0.2525], ["H", 0.3333, 0.5, 0.2525], ["H", 0.5, 0.8333, 0.2525], ["H", 0.5, 0.3333, 0.2525], ["H", 0.6667, 0.6667, 0.2525], ["H", 0.8333, 0.0, 0.2525], ["H", 0.6667, 0.1667, 0.2525], ["H", 0.8333, 0.5, 0.2525], ["H", 0.0, 0.8333, 0.2525], ["H", 0.0, 0.3333, 0.2525], ["O", 0.7932, 0.1422, 0.6222], ["O", 0.0694, 0.0534, 0.754], ["O", 0.6012, 0.8015, 0.733], ["Ge", 0.6275, 0.794, 0.6599], ["O", 0.9499, 0.6298, 0.9154], ["O", 0.6872, 0.6072, 0.8931], ["O", 0.2962, 0.8424, 0.673], ["Ge", 0.7848, 0.5183, 0.8978], ["O", 0.4738, 0.7332, 0.8139], ["Ge", 0.9337, 0.6227, 0.6455], ["O", 0.5159, 0.3443, 0.6709], ["O", 0.8274, 0.7014, 0.9628], ["Ge", 0.4973, 0.5301, 0.8952], ["Ge", 0.9691, 0.9332, 0.7803], ["O", 0.3413, 0.6804, 0.967], ["O", 0.7918, 0.7993, 0.7746], ["O", 0.7412, 0.0183, 0.8103], ["Ge", 0.7436, 0.2442, 0.9386], ["O", 0.1728, 0.2863, 0.7206], ["Ge", 0.0213, 0.5249, 0.9286], ["O", 0.2431, 0.2545, 0.669], ["O", 0.872, 0.7885, 0.7213], ["O", 0.6043, 0.3696, 0.7864], ["Ge", 0.3031, 0.5452, 0.9418], ["O", 0.1208, 0.7802, 0.727], ["Ge", 0.902, 0.5816, 0.8363], ["O", 0.1837, 0.8595, 0.9652], ["O", 0.6667, 0.8409, 0.9663], ["O", 0.6379, 0.8133, 0.623], ["O", 0.8416, 0.4706, 0.8665], ["O", 0.4165, 0.8866, 0.7222], ["Ge", 0.4886, 0.3092, 0.9396], ["O", 0.51, 0.3249, 0.8413], ["Ge", 0.0884, 0.7104, 0.761], ["O", 0.9723, 0.3882, 0.7259], ["O", 0.0012, 0.0216, 0.6246], ["O", 0.8083, 0.9013, 0.9138], ["O", 0.9688, 0.2372, 0.6672], ["O", 0.827, 0.4922, 0.6709], ["O", 0.4285, 0.0774, 0.8701], ["O", 0.5814, 0.5462, 0.7417], ["O", 0.6669, 0.3359, 0.622], ["O", 0.7326, 0.722, 0.6715], ["O", 0.6509, 0.3022, 0.9658], ["O", 0.3426, 0.8685, 0.9172], ["Si", 0.4068, 0.5749, 0.8293], ["Ge", 0.4384, 0.737, 0.7139], ["Ge", 0.8375, 0.3814, 0.7481], ["O", 0.6757, 0.3429, 0.7312], ["O", 0.0183, 0.769, 0.8449], ["O", 0.6678, 0.3619, 0.9178], ["Si", 0.5846, 0.4424, 0.8152], ["O", 0.0796, 0.8428, 0.7874], ["Ge", 0.786, 0.1376, 0.6597], ["O", 0.3465, 0.1671, 0.9654], ["O", 0.0014, 0.5308, 0.6241], ["O", 0.5571, 0.8971, 0.8779], ["O", 0.2334, 0.5013, 0.8296], ["O", 0.4101, 0.3542, 0.9099], ["O", 0.3245, 0.6876, 0.6232], ["O", 0.7894, 0.2453, 0.7747], ["Ge", 0.2749, 0.9002, 0.7066], ["Ge", 0.1419, 0.4133, 0.7373], ["O", 0.1628, 0.3135, 0.6235], ["O", 0.3732, 0.2469, 0.7522], ["Ge", 0.3819, 0.8085, 0.7976], ["O", 0.6719, 0.0925, 0.9124], ["O", 0.9797, 0.0081, 0.8144], ["O", 0.5096, 0.4621, 0.9639], ["O", 0.2682, 0.06, 0.7074], ["Ge", 0.0764, 0.4159, 0.8095], ["O", 0.0178, 0.7679, 0.6699], ["Si", 0.8879, 0.0802, 0.8288], ["O", 0.4803, 0.4825, 0.624], ["Si", 0.4481, 0.1514, 0.8393], ["O", 0.4628, 0.6238, 0.9218], ["O", 0.4945, 0.9987, 0.9678], ["O", 0.914, 0.562, 0.7619], ["O", 0.9816, 0.9984, 0.9642], ["O", 0.0071, 0.5244, 0.9657], ["O", 0.0034, 0.0201, 0.6817], ["Ge", 0.6685, 0.3421, 0.6596], ["O", 0.4714, 0.4974, 0.809], ["O", 0.4528, 0.5717, 0.8622], ["O", 0.8136, 0.171, 0.9648], ["O", 0.8575, 0.0394, 0.863], ["O", 0.499, 0.9616, 0.7777], ["Ge", 0.3855, 0.3224, 0.645], ["O", 0.6719, 0.1939, 0.6739], ["Ge", 0.91, 0.8349, 0.6843], ["Ge", 0.7339, 0.9772, 0.8911], ["O", 0.2827, 0.5834, 0.7271], ["O", 0.8323, 0.6655, 0.622], ["O", 0.7038, 0.9659, 0.6748], ["O", 0.4783, 0.9881, 0.6228], ["O", 0.1171, 0.3866, 0.7749], ["Ge", 0.654, 0.1015, 0.7942], ["O", 0.7448, 0.5749, 0.8235], ["O", 0.9764, 0.2542, 0.8278], ["O", 0.186, 0.5537, 0.9166], ["O", 0.449, 0.1299, 0.9241], ["O", 0.2946, 0.8325, 0.8272], ["Ge", 0.2173, 0.1569, 0.7308], ["O", 0.5754, 0.1422, 0.8226], ["O", 0.9903, 0.5197, 0.8138], ["O", 0.2801, 0.0748, 0.8259], ["O", 0.3421, 0.1731, 0.622], ["O", 0.9024, 0.3457, 0.9188], ["O", 0.4599, 0.6974, 0.6779], ["Ge", 0.8204, 0.8562, 0.9493], ["Ge", 0.4824, 0.9975, 0.8957], ["Ge", 0.1666, 0.8866, 0.824], ["O", 0.2002, 0.3792, 0.9621], ["Ge", 0.3462, 0.9761, 0.9469], ["O", 0.1666, 0.8351, 0.621], ["Ge", 0.5545, 0.3769, 0.7508], ["Ge", 0.0706, 0.1614, 0.6526], ["O", 0.2307, 0.6957, 0.7759], ["Ge", 0.7122, 0.7297, 0.7404], ["Ge", 0.3193, 0.8402, 0.6369]]}, "structure_after_r2scan": {"lattice_angstrom": [[9.228, 5.328, 0.0], [-9.228, 5.328, 0.0], [0.0, 0.0, 46.631]], "sites_fractional": [["Si", 0.9984, 0.5033, 0.5882], ["Si", 0.1635, 0.8335, 0.5856], ["Si", 0.9994, 0.0037, 0.5892], ["Si", 0.1611, 0.3273, 0.589], ["Si", 0.3298, 0.6664, 0.5874], ["Si", 0.3327, 0.1664, 0.5867], ["Si", 0.4941, 0.4949, 0.5885], ["Si", 0.661, 0.8284, 0.588], ["Si", 0.4964, 0.9983, 0.5871], ["Si", 0.6649, 0.3329, 0.587], ["Si", 0.8312, 0.665, 0.5871], ["Si", 0.825, 0.1616, 0.588], ["C", 0.1642, 0.666, 0.5734], ["C", 0.3313, 0.9996, 0.5735], ["C", 0.165, 0.1652, 0.5739], ["C", 0.3287, 0.498, 0.5755], ["C", 0.4979, 0.8322, 0.5739], ["C", 0.4988, 0.3333, 0.5738], ["C", 0.6624, 0.6627, 0.5751], ["C", 0.8297, 0.9969, 0.5751], ["C", 0.6621, 0.165, 0.5741], ["C", 0.8317, 0.4992, 0.5738], ["C", 0.9969, 0.835, 0.5747], ["C", 0.9953, 0.332, 0.5761], ["Si", 0.1661, 0.6661, 0.5334], ["Si", 0.3332, 0.0001, 0.5334], ["Si", 0.1661, 0.1661, 0.5339], ["Si", 0.3323, 0.4994, 0.5343], ["Si", 0.4998, 0.8332, 0.5337], ["Si", 0.4999, 0.3336, 0.5336], ["Si", 0.6656, 0.6655, 0.5341], ["Si", 0.8328, 0.9992, 0.5342], ["Si", 0.6656, 0.1661, 0.5337], ["Si", 0.8332, 0.4997, 0.5336], ["Si", 0.9995, 0.8342, 0.5339], ["Si", 0.9991, 0.3332, 0.5346], ["C", 0.1667, 0.5, 0.5203], ["C", 0.3333, 0.8333, 0.5203], ["C", 0.1667, 1.0, 0.5203], ["C", 0.3333, 0.3333, 0.5203], ["C", 0.5, 0.6667, 0.5203], ["C", 0.5, 0.1667, 0.5203], ["C", 0.6667, 0.5, 0.5203], ["C", 0.8333, 0.8333, 0.5203], ["C", 0.6667, 1.0, 0.5203], ["C", 0.8333, 0.3333, 0.5203], ["C", 0.0, 0.6667, 0.5203], ["C", 0.0, 0.1667, 0.5203], ["Si", 0.1667, 0.5, 0.4797], ["Si", 0.3333, 0.8333, 0.4797], ["Si", 0.1667, 1.0, 0.4797], ["Si", 0.3333, 0.3333, 0.4797], ["Si", 0.5, 0.6667, 0.4797], ["Si", 0.5, 0.1667, 0.4797], ["Si", 0.6667, 0.5, 0.4797], ["Si", 0.8333, 0.8333, 0.4797], ["Si", 0.6667, 1.0, 0.4797], ["Si", 0.8333, 0.3333, 0.4797], ["Si", 0.0, 0.6667, 0.4797], ["Si", 0.0, 0.1667, 0.4797], ["C", 0.1667, 0.6667, 0.4662], ["C", 0.3333, 0.0, 0.4662], ["C", 0.1667, 0.1667, 0.4662], ["C", 0.3333, 0.5, 0.4662], ["C", 0.5, 0.8333, 0.4662], ["C", 0.5, 0.3333, 0.4662], ["C", 0.6667, 0.6667, 0.4662], ["C", 0.8333, 0.0, 0.4662], ["C", 0.6667, 0.1667, 0.4662], ["C", 0.8333, 0.5, 0.4662], ["C", 0.0, 0.8333, 0.4662], ["C", 0.0, 0.3333, 0.4662], ["Si", 0.1667, 0.6667, 0.4257], ["Si", 0.3333, 0.0, 0.4257], ["Si", 0.1667, 0.1667, 0.4257], ["Si", 0.3333, 0.5, 0.4257], ["Si", 0.5, 0.8333, 0.4257], ["Si", 0.5, 0.3333, 0.4257], ["Si", 0.6667, 0.6667, 0.4257], ["Si", 0.8333, 0.0, 0.4257], ["Si", 0.6667, 0.1667, 0.4257], ["Si", 0.8333, 0.5, 0.4257], ["Si", 0.0, 0.8333, 0.4257], ["Si", 0.0, 0.3333, 0.4257], ["C", 1.0, 0.5, 0.4123], ["C", 0.1667, 0.8333, 0.4123], ["C", 0.0, 0.0, 0.4123], ["C", 0.1667, 0.3333, 0.4123], ["C", 0.3333, 0.6667, 0.4123], ["C", 0.3333, 0.1667, 0.4123], ["C", 0.5, 0.5, 0.4123], ["C", 0.6667, 0.8333, 0.4123], ["C", 0.5, 1.0, 0.4123], ["C", 0.6667, 0.3333, 0.4123], ["C", 0.8333, 0.6667, 0.4123], ["C", 0.8333, 0.1667, 0.4123], ["Si", 1.0, 0.5, 0.3717], ["Si", 0.1667, 0.8333, 0.3717], ["Si", 0.0, 0.0, 0.3717], ["Si", 0.1667, 0.3333, 0.3717], ["Si", 0.3333, 0.6667, 0.3717], ["Si", 0.3333, 0.1667, 0.3717], ["Si", 0.5, 0.5, 0.3717], ["Si", 0.6667, 0.8333, 0.3717], ["Si", 0.5, 1.0, 0.3717], ["Si", 0.6667, 0.3333, 0.3717], ["Si", 0.8333, 0.6667, 0.3717], ["Si", 0.8333, 0.1667, 0.3717], ["C", 0.1667, 0.6667, 0.3582], ["C", 0.3333, 0.0, 0.3582], ["C", 0.1667, 0.1667, 0.3582], ["C", 0.3333, 0.5, 0.3582], ["C", 0.5, 0.8333, 0.3582], ["C", 0.5, 0.3333, 0.3582], ["C", 0.6667, 0.6667, 0.3582], ["C", 0.8333, 0.0, 0.3582], ["C", 0.6667, 0.1667, 0.3582], ["C", 0.8333, 0.5, 0.3582], ["C", 0.0, 0.8333, 0.3582], ["C", 0.0, 0.3333, 0.3582], ["H", 0.1667, 0.6667, 0.3352], ["H", 0.3333, 0.0, 0.3352], ["H", 0.1667, 0.1667, 0.3352], ["H", 0.3333, 0.5, 0.3352], ["H", 0.5, 0.8333, 0.3352], ["H", 0.5, 0.3333, 0.3352], ["H", 0.6667, 0.6667, 0.3352], ["H", 0.8333, 0.0, 0.3352], ["H", 0.6667, 0.1667, 0.3352], ["H", 0.8333, 0.5, 0.3352], ["H", 0.0, 0.8333, 0.3352], ["H", 0.0, 0.3333, 0.3352], ["Si", 0.0045, 0.504, 0.9998], ["Si", 0.171, 0.8373, 0.0002], ["Si", 0.0007, 0.0023, 0.9996], ["Si", 0.1762, 0.3423, 0.9977], ["Si", 0.3389, 0.6682, 0.0014], ["Si", 0.3363, 0.1667, 0.0009], ["Si", 0.5055, 0.4928, 0.9989], ["Si", 0.6661, 0.834, 0.0011], ["Si", 0.5014, 0.999, 0.0026], ["Si", 0.6662, 0.3277, 0.0011], ["Si", 0.8345, 0.6718, 0.9982], ["Si", 0.8322, 0.1678, 0.9997], ["C", 0.1702, 0.6693, 0.0134], ["C", 0.3346, 0.001, 0.0146], ["C", 0.1688, 0.1702, 0.0116], ["C", 0.3406, 0.501, 0.0133], ["C", 0.5023, 0.8338, 0.0148], ["C", 0.5025, 0.3304, 0.0144], ["C", 0.6671, 0.6653, 0.0128], ["C", 0.8348, 0.0023, 0.0135], ["C", 0.6688, 0.1661, 0.0148], ["C", 0.8339, 0.5017, 0.0115], ["C", 0.0023, 0.8349, 0.0127], ["C", 0.004, 0.3352, 0.0118], ["Si", 0.1671, 0.6672, 0.0539], ["Si", 0.3332, 0.0001, 0.0545], ["Si", 0.1666, 0.1675, 0.0533], ["Si", 0.3348, 0.4998, 0.0537], ["Si", 0.5005, 0.8331, 0.0547], ["Si", 0.5004, 0.3328, 0.0544], ["Si", 0.6663, 0.6658, 0.0536], ["Si", 0.8336, 0.0007, 0.0539], ["Si", 0.6671, 0.1665, 0.0546], ["Si", 0.8331, 0.5007, 0.0534], ["Si", 0.0001, 0.8333, 0.0536], ["Si", 0.0011, 0.3334, 0.0532], ["C", 0.1667, 0.5, 0.0674], ["C", 0.3333, 0.8333, 0.0674], ["C", 0.1667, 1.0, 0.0674], ["C", 0.3333, 0.3333, 0.0674], ["C", 0.5, 0.6667, 0.0674], ["C", 0.5, 0.1667, 0.0674], ["C", 0.6667, 0.5, 0.0674], ["C", 0.8333, 0.8333, 0.0674], ["C", 0.6667, 1.0, 0.0674], ["C", 0.8333, 0.3333, 0.0674], ["C", 0.0, 0.6667, 0.0674], ["C", 0.0, 0.1667, 0.0674], ["Si", 0.1667, 0.5, 0.108], ["Si", 0.3333, 0.8333, 0.108], ["Si", 0.1667, 1.0, 0.108], ["Si", 0.3333, 0.3333, 0.108], ["Si", 0.5, 0.6667, 0.108], ["Si", 0.5, 0.1667, 0.108], ["Si", 0.6667, 0.5, 0.108], ["Si", 0.8333, 0.8333, 0.108], ["Si", 0.6667, 1.0, 0.108], ["Si", 0.8333, 0.3333, 0.108], ["Si", 0.0, 0.6667, 0.108], ["Si", 0.0, 0.1667, 0.108], ["C", 0.1667, 0.6667, 0.1215], ["C", 0.3333, 0.0, 0.1215], ["C", 0.1667, 0.1667, 0.1215], ["C", 0.3333, 0.5, 0.1215], ["C", 0.5, 0.8333, 0.1215], ["C", 0.5, 0.3333, 0.1215], ["C", 0.6667, 0.6667, 0.1215], ["C", 0.8333, 0.0, 0.1215], ["C", 0.6667, 0.1667, 0.1215], ["C", 0.8333, 0.5, 0.1215], ["C", 0.0, 0.8333, 0.1215], ["C", 0.0, 0.3333, 0.1215], ["Si", 0.1667, 0.6667, 0.162], ["Si", 0.3333, 0.0, 0.162], ["Si", 0.1667, 0.1667, 0.162], ["Si", 0.3333, 0.5, 0.162], ["Si", 0.5, 0.8333, 0.162], ["Si", 0.5, 0.3333, 0.162], ["Si", 0.6667, 0.6667, 0.162], ["Si", 0.8333, 0.0, 0.162], ["Si", 0.6667, 0.1667, 0.162], ["Si", 0.8333, 0.5, 0.162], ["Si", 0.0, 0.8333, 0.162], ["Si", 0.0, 0.3333, 0.162], ["C", 1.0, 0.5, 0.1754], ["C", 0.1667, 0.8333, 0.1754], ["C", 0.0, 0.0, 0.1754], ["C", 0.1667, 0.3333, 0.1754], ["C", 0.3333, 0.6667, 0.1754], ["C", 0.3333, 0.1667, 0.1754], ["C", 0.5, 0.5, 0.1754], ["C", 0.6667, 0.8333, 0.1754], ["C", 0.5, 1.0, 0.1754], ["C", 0.6667, 0.3333, 0.1754], ["C", 0.8333, 0.6667, 0.1754], ["C", 0.8333, 0.1667, 0.1754], ["Si", 1.0, 0.5, 0.216], ["Si", 0.1667, 0.8333, 0.216], ["Si", 0.0, 0.0, 0.216], ["Si", 0.1667, 0.3333, 0.216], ["Si", 0.3333, 0.6667, 0.216], ["Si", 0.3333, 0.1667, 0.216], ["Si", 0.5, 0.5, 0.216], ["Si", 0.6667, 0.8333, 0.216], ["Si", 0.5, 1.0, 0.216], ["Si", 0.6667, 0.3333, 0.216], ["Si", 0.8333, 0.6667, 0.216], ["Si", 0.8333, 0.1667, 0.216], ["C", 0.1667, 0.6667, 0.2295], ["C", 0.3333, 0.0, 0.2295], ["C", 0.1667, 0.1667, 0.2295], ["C", 0.3333, 0.5, 0.2295], ["C", 0.5, 0.8333, 0.2295], ["C", 0.5, 0.3333, 0.2295], ["C", 0.6667, 0.6667, 0.2295], ["C", 0.8333, 0.0, 0.2295], ["C", 0.6667, 0.1667, 0.2295], ["C", 0.8333, 0.5, 0.2295], ["C", 0.0, 0.8333, 0.2295], ["C", 0.0, 0.3333, 0.2295], ["H", 0.1667, 0.6667, 0.2525], ["H", 0.3333, 0.0, 0.2525], ["H", 0.1667, 0.1667, 0.2525], ["H", 0.3333, 0.5, 0.2525], ["H", 0.5, 0.8333, 0.2525], ["H", 0.5, 0.3333, 0.2525], ["H", 0.6667, 0.6667, 0.2525], ["H", 0.8333, 0.0, 0.2525], ["H", 0.6667, 0.1667, 0.2525], ["H", 0.8333, 0.5, 0.2525], ["H", 0.0, 0.8333, 0.2525], ["H", 0.0, 0.3333, 0.2525], ["O", 0.7955, 0.1396, 0.6221], ["O", 0.0923, 0.0396, 0.7558], ["O", 0.6088, 0.7764, 0.7337], ["Ge", 0.6347, 0.7858, 0.6591], ["O", 0.9708, 0.6199, 0.9139], ["O", 0.7065, 0.5963, 0.8936], ["O", 0.3032, 0.8201, 0.6725], ["Ge", 0.8032, 0.506, 0.8976], ["O", 0.494, 0.7162, 0.8136], ["Ge", 0.9371, 0.6171, 0.6448], ["O", 0.52, 0.3386, 0.6707], ["O", 0.8304, 0.6953, 0.9627], ["Ge", 0.5173, 0.5223, 0.896], ["Ge", 0.9851, 0.9108, 0.7802], ["O", 0.3495, 0.6737, 0.9666], ["O", 0.8081, 0.7788, 0.774], ["O", 0.7624, 0.999, 0.8088], ["Ge", 0.7524, 0.2398, 0.9372], ["O", 0.1943, 0.2697, 0.7213], ["Ge", 0.0373, 0.5133, 0.9288], ["O", 0.2473, 0.2513, 0.6683], ["O", 0.8869, 0.7808, 0.7208], ["O", 0.6182, 0.3448, 0.7857], ["Ge", 0.3196, 0.5366, 0.9425], ["O", 0.1308, 0.7591, 0.7272], ["Ge", 0.924, 0.5621, 0.8362], ["O", 0.1855, 0.8558, 0.9647], ["O", 0.6709, 0.838, 0.9658], ["O", 0.6408, 0.8091, 0.6227], ["O", 0.8555, 0.4531, 0.8663], ["O", 0.4245, 0.8651, 0.7221], ["Ge", 0.4937, 0.2981, 0.9418], ["O", 0.5309, 0.3069, 0.8403], ["Ge", 0.108, 0.6905, 0.7611], ["O", 0.9889, 0.3642, 0.7266], ["O", 0.0017, 0.0157, 0.6245], ["O", 0.8175, 0.8887, 0.9136], ["O", 0.9682, 0.2248, 0.6679], ["O", 0.8297, 0.4876, 0.6704], ["O", 0.4402, 0.0607, 0.87], ["O", 0.6015, 0.5252, 0.7412], ["O", 0.6691, 0.3348, 0.6217], ["O", 0.7438, 0.72, 0.6716], ["O", 0.6482, 0.3002, 0.9653], ["O", 0.3478, 0.8573, 0.9174], ["Si", 0.4315, 0.5592, 0.8292], ["Ge", 0.45, 0.718, 0.7134], ["Ge", 0.8566, 0.3615, 0.7486], ["O", 0.6968, 0.3226, 0.7311], ["O", 0.0381, 0.7495, 0.8445], ["O", 0.6832, 0.3482, 0.9168], ["Si", 0.6067, 0.4238, 0.8143], ["O", 0.0975, 0.8218, 0.7873], ["Ge", 0.7868, 0.1286, 0.6592], ["O", 0.3473, 0.1632, 0.9654], ["O", 0.0033, 0.5256, 0.6235], ["O", 0.5652, 0.8824, 0.8786], ["O", 0.2578, 0.4779, 0.8296], ["O", 0.4279, 0.3468, 0.9104], ["O", 0.3268, 0.6825, 0.6227], ["O", 0.8091, 0.2287, 0.7757], ["Ge", 0.2826, 0.877, 0.7059], ["Ge", 0.1601, 0.3941, 0.7376], ["O", 0.1587, 0.3081, 0.6233], ["O", 0.3941, 0.2214, 0.7502], ["Ge", 0.4018, 0.7909, 0.7973], ["O", 0.6822, 0.0833, 0.9119], ["O", 0.9943, 0.982, 0.8148], ["O", 0.5061, 0.4586, 0.9641], ["O", 0.2725, 0.0352, 0.7061], ["Ge", 0.0994, 0.3945, 0.8101], ["O", 0.0266, 0.7595, 0.6698], ["Si", 0.9045, 0.0574, 0.8287], ["O", 0.482, 0.4801, 0.624], ["Si", 0.4673, 0.1335, 0.8391], ["O", 0.4761, 0.6176, 0.921], ["O", 0.4958, 0.9904, 0.9679], ["O", 0.9352, 0.5403, 0.763], ["O", 0.9844, 0.9951, 0.9643], ["O", 0.0071, 0.5165, 0.9653], ["O", 0.0143, 0.0156, 0.6817], ["Ge", 0.6723, 0.3366, 0.659], ["O", 0.4984, 0.4849, 0.8087], ["O", 0.4808, 0.5609, 0.8619], ["O", 0.8133, 0.1677, 0.9648], ["O", 0.8642, 0.0165, 0.8625], ["O", 0.5171, 0.9462, 0.7777], ["Ge", 0.3911, 0.3194, 0.6447], ["O", 0.6745, 0.1877, 0.6732], ["Ge", 0.9222, 0.8313, 0.6837], ["Ge", 0.7428, 0.9638, 0.8911], ["O", 0.294, 0.5643, 0.7266], ["O", 0.8368, 0.6642, 0.6221], ["O", 0.7, 0.9561, 0.6743], ["O", 0.4795, 0.9851, 0.6228], ["O", 0.1398, 0.3695, 0.7752], ["Ge", 0.6728, 0.0833, 0.7946], ["O", 0.7697, 0.5535, 0.8214], ["O", 0.9981, 0.2313, 0.8277], ["O", 0.2015, 0.5419, 0.9169], ["O", 0.4551, 0.121, 0.9245], ["O", 0.3127, 0.8119, 0.8269], ["Ge", 0.2323, 0.1355, 0.7304], ["O", 0.5968, 0.1206, 0.8239], ["O", 0.0168, 0.5008, 0.8149], ["O", 0.3018, 0.0557, 0.8245], ["O", 0.3444, 0.1706, 0.6217], ["O", 0.918, 0.3347, 0.9188], ["O", 0.4701, 0.679, 0.6778], ["Ge", 0.8249, 0.8503, 0.9498], ["Ge", 0.4924, 0.9846, 0.8967], ["Ge", 0.1865, 0.8677, 0.8238], ["O", 0.2038, 0.3724, 0.9624], ["Ge", 0.3491, 0.9653, 0.9467], ["O", 0.1695, 0.8323, 0.6211], ["Ge", 0.5732, 0.3554, 0.7499], ["Ge", 0.0749, 0.1582, 0.6517], ["O", 0.252, 0.6779, 0.7755], ["Ge", 0.7264, 0.7109, 0.7397], ["Ge", 0.322, 0.8342, 0.636]]}, "definitions": "The barrier for holes is the channel's valence edge less the insulator's, and that for electrons is the insulator's conduction edge less the channel's. By our own rule, the glass's valence edge passes over one filled level for every 20 anions, which in oxides usually puts it 0.2 to 0.7 eV under the highest, and with nitrogen can put it further. Its conduction edge passes over up to as many empty levels that are spread over fewer than ten atoms.", "run_times": ["r²SCAN and HSE06 on the channel's crystal (8 atoms): 8 s on 16 vCPUs (Intel Xeon).", "melt, quench and vibrations of the glass with PET-MAD, 6 runs (114 atoms): 1,705 to 5,040 s each on 4 vCPUs (AMD EPYC, Intel Xeon).", "r²SCAN relaxation of the glass in the DFT code, 6 runs (114 atoms): 172 to 354 s each on 16 vCPUs (AMD EPYC, Intel Xeon).", "levels of the glass in the DFT code, once with HSE06 and twice with dielectric-dependent PBE0, 6 runs (114 atoms): 438 to 730 s each on 16 vCPUs (AMD EPYC, Intel Xeon).", "melt and quench of the insulator on the channel with PET-MAD, 10 runs (288 atoms): 1,258 to 2,135 s each on 16 vCPUs (AMD EPYC).", "r²SCAN relaxation of the stack in the DFT code, 10 runs (384 atoms): 231 to 1,020 s each on 16 vCPUs (Intel Xeon)."]}